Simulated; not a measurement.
{"formula": "C18H20N4NiO6", "space_group": "P-1", "property": "surface energy and band edges", "of": {"face": "(1 -1 0)", "termination": "H (out of H2O), with H at 0.35 Å, half a plane of C at 0.77 Å, C at 0.96 Å, H (out of CH) at 1.35 Å, C at 1.51 Å, H at 1.83 Å, C (out of CH) at 1.91 Å, H at 2.07 Å, half a plane of C at 2.47 Å, CO at 2.68 Å, H at 2.79 Å, HO (out of H2O) at 3.21 Å and N at 3.37 Å beneath it as cut"}, "method": {"name": "r²SCAN+rVV10 on a slab, with HSE06 for the band edges that are marked so", "program": "dft", "known_error": "Magnets with a gap are untested, and on ten faces of other crystals ionisation energies were on average 0.8 eV too low in r²SCAN and 0.4 eV off in HSE06, and up to 1.7 and 1.1 too low."}, "notes": ["The slab was started in the crystal's magnetic order, and no other was tried at the face.", "Layers, chains or molecules can stay where the learned potential left them, with forces under the limit, so the outer atoms' moves are unsure.", "The moments are sizes, for each element's outermost atoms, however deep those lie. Each is within a sphere whose radius is about 0.4 of its atom's shortest bond, so a change in that bond at the face changes the value by that alone.", "The cut isn't flat, but goes round some atoms.", "The cut breaks only hydrogen bonds, 2.7 H···O (1.87 Å) per nm², for the two new faces together.", "The slab's atoms weren't shaken in DFT, so any distortion that orders the orbitals at the face may have been missed. In our tests with a U on six faces whose ions have a choice of orbitals, shaking lowered two surface energies, by 12 and 23%.", "The slab is bare and stoichiometric. A learned potential (PET-OMat) chose its cut and starting positions, from which r²SCAN+rVV10 relaxed it, with its middle held. A reconstruction may have been missed.", "The remaining notes are on the crystal's structure and ground state.", "Without a U, the gap in r²SCAN+rVV10 of a compound with moments on an open d shell can be several times too narrow.", "r²SCAN+rVV10 can choose the wrong magnetic order, or give one to a crystal that really has none."], "caution": "The crystal's structure or ground state is in some doubt; see the notes after the results.", "values": {"surface_energy_J_per_m2": 0.19, "ionisation_energy_eV": 4.83, "electron_affinity_eV": 1.72, "ionisation_energy_hse06_eV": 5.8, "electron_affinity_hse06_eV": 1.31, "gap_at_face_eV": 3.11, "tensile_surface_stress_averaged_over_directions_N_per_m": 0.1, "outer_atoms_move_out_from_slab_middle_A": {"H": -0.04}, "moment_within_spheres_of_topmost_atoms_μB": {"Ni": 1.66}, "their_moment_within_spheres_in_the_crystal_μB": {"Ni": 1.66}}, "structure": {"cell": {"a": 6.825, "b": 8.489, "c": 8.704, "alpha": 100.89, "beta": 112.64, "gamma": 103.88}, "sites": [["N", "2i", 0.1317, 0.9873, 0.2497], ["N", "2i", 0.2637, 0.0652, 0.5393], ["H", "2i", 0.0715, 0.6474, 0.0701], ["H", "2i", 0.1674, 0.4453, 0.2361], ["H", "2i", 0.2752, 0.9765, 0.9022], ["H", "2i", 0.1806, 0.2366, 0.3939], ["H", "2i", 0.3148, 0.8494, 1.0087], ["H", "2i", 0.3166, 0.5347, 0.558], ["H", "2i", 0.3175, 0.1371, 0.6658], ["H", "2i", 0.3006, 0.526, 0.8607], ["H", "2i", 0.3748, 0.8263, 0.7245], ["H", "2i", 0.4843, 0.5354, 0.1735], ["Ni", "1a", 0, 0, 0], ["C", "2i", 0.1362, 0.6854, 0.2113], ["C", "2i", 0.1675, 0.8495, 0.3051], ["C", "2i", 0.1893, 0.5737, 0.3052], ["C", "2i", 0.191, 0.1116, 0.393], ["C", "2i", 0.2514, 0.8978, 0.4887], ["C", "2i", 0.2735, 0.6242, 0.4882], ["C", "2i", 0.3067, 0.7871, 0.5834], ["C", "2i", 0.3778, 0.2769, 0.0151], ["C", "2i", 0.4787, 0.5363, 0.9233], ["O", "2i", 0.1944, 0.8764, 0.9249], ["O", "2i", 0.2463, 0.2339, 0.0804], ["O", "2i", 0.4009, 0.1733, 0.9019]], "relaxed_in": "r²SCAN+rVV10", "starting_structure": "a measured one from the Crystallography Open Database", "slab": {"atoms": 147, "thickness_A": 17.3, "surface_cell": {"a": 8.7, "b": 9.53, "gamma": 63.7}}}, "ground_state": {"method": "r²SCAN+rVV10", "program": "dft", "energy_above_hull_meV_per_atom": 132, "magnetic_order": "ferromagnetic", "kind_of_order_is_decided_in_this_method": false}, "notes_on_the_results": {"notes": ["The remaining notes are on the crystal's structure and ground state.", "The magnetic order is undecided, since the lowest states are too close to rank with confidence.", "The gap depends on the order: in r²SCAN+rVV10 and on the same k-points, another state, with opposed spins and no net moment, has a gap that is 0.14 eV wider."]}, "run_times": {"this_property": ["The learned potential PET-OMat, first guess at the structure, which DFT may not use (49 atoms): 18 s on 4 vCPUs (AMD EPYC).", "The learned potential PET-OMat, screening and relaxations of candidate slabs, 6 runs: from 8 s (at most 96 atoms) to 21 min (at most 200 atoms, 13 faces) on 16 vCPUs, summing to 32 min.", "r²SCAN+rVV10 relaxation in a fixed cell, 6 runs (spin-polarised, cell with vacuum): from 94 s (98 atoms, 4 k-points, 9 steps) to 3.7 min (98 atoms, 6 k-points, 21 steps) on 16 vCPUs (AMD EPYC), summing to 14 min.", "r²SCAN+rVV10 single point, 12 runs (spin-polarised): from 14 s (49 atoms, 45 k-points) to 2.6 min (196 atoms, 9 k-points, cell with vacuum) on 16 vCPUs (AMD EPYC), summing to 8.6 min.", "r²SCAN+rVV10 single point with band energies, 5 runs (spin-polarised): from 10 s (49 atoms, 18 k-points, bands at 1 k-point) to 2.8 min (196 atoms, 9 k-points, bands at 17 k-points, cell with vacuum) on 16 vCPUs (AMD EPYC), summing to 6.4 min.", "HSE06 single point with band energies (49 atoms, 18 k-points, bands at 6 k-points, spin-polarised): 55 s on 16 vCPUs (AMD EPYC).", "HSE06 single point, 3 runs (4 k-points, spin-polarised, cell with vacuum): from 96 s (98 atoms) to 4.4 min (147 atoms) on 16 vCPUs (AMD EPYC), summing to 8.6 min.", "Together these used 19 vCPU-hours.", "These runs were for 3 cuts of its faces together."]}}